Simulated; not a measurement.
{"formula": "Rb2SiF6", "space_group": "Fm-3m", "property": "surface energy and band edges", "of": {"face": "(1 1 0)", "termination": "2 F, with Rb2SiF2 at 1.20 Å beneath it as cut"}, "method": {"name": "r²SCAN on a slab, with HSE06 for the band edges that are marked so", "program": "dft", "known_error": "In our tests on ten faces, ionisation energies were on average 0.4 eV off in HSE06 and 0.8 in r²SCAN, and up to 1.1 and 1.7 too low (MgO), and seven faces' affinities 0.3 and 0.4 eV off on average, and up to 0.9 and 1.2; the surface energy is untested."}, "notes": ["The band edges are the crystal's own, and leave out the face's states in the gap.", "The cut breaks 24.0 Rb–F (3.00 Å) bonds per nm², for the two new faces together.", "The slab is bare and stoichiometric. A learned potential (PET-OMat) chose its cut and starting positions, from which r²SCAN relaxed it, with its middle held. A reconstruction may have been missed.", "The remaining notes are on the crystal's structure and ground state.", "The gap of a halide in r²SCAN is typically 25 to 35% too narrow, by our tests."], "caution": "Some of these results are doubtful; see the notes after them.", "structure": {"cell": {"a": 8.406}, "sites": [["Rb", "8c", 0.25, 0.25, 0.25], ["Si", "4a", 0, 0, 0], ["F", "24e", 0.202, 0, 0]], "relaxed_in": "r²SCAN", "starting_structure": "a calculated one from the Materials Project", "slab": {"atoms": 54, "thickness_A": 17.8, "surface_cell": {"a": 5.94, "b": 8.41, "gamma": 90.0}}}, "values": {"surface_energy_J_per_m2": 0.21, "ionisation_energy_eV": 8.91, "electron_affinity_eV": 0.63, "ionisation_energy_hse06_eV": 10.07, "electron_affinity_hse06_eV": 0.5, "gap_at_face_eV": 7.7, "filled_surface_states_above_valence_top_eV": 0.42, "empty_surface_states_below_conduction_bottom_eV": 0.16, "tensile_surface_stress_averaged_over_directions_N_per_m": 0.1, "outer_atoms_move_out_from_slab_middle_A": {"F": -0.1}}, "ground_state": {"method": "r²SCAN", "program": "dft", "energy_above_hull_meV_per_atom": 0, "magnetic_order": "none"}, "notes_on_the_results": {"notes": ["The lowest of the face's empty states lies only 0.79 eV under the vacuum level, and so may reach well outside the face.", "The gap is wider than any in our tests, so the band edges may be off by more than in those."]}, "run_times": {"this_property": ["The learned potential PET-OMat, first guess at the structure, which DFT may not use (9 atoms): 9 s on 4 vCPUs (AMD EPYC).", "The learned potential PET-OMat, screening and relaxations of candidate slabs, 3 runs (at most 128 atoms): from 51 s (1 face) to 5.3 min (9 faces) on 16 vCPUs (AMD EPYC), summing to 7.9 min.", "r²SCAN relaxation in a fixed cell, 6 runs (cell with vacuum): from 9 s (27 atoms, 9 k-points, 3 steps) to 30 s (81 atoms, 9 k-points, 7 steps) on 16 vCPUs (AMD EPYC), summing to 1.9 min.", "r²SCAN single point, 9 runs: from 6 s (9 atoms, 80 k-points) to 38 s (36 atoms, 12 k-points, cell with vacuum) on 4 vCPUs, summing to 3.0 min.", "r²SCAN single point, 3 runs (cell with vacuum): from 19 s (54 atoms, 12 k-points) to 44 s (81 atoms, 8 k-points) on 16 vCPUs (AMD EPYC), summing to 85 s.", "r²SCAN single point with band energies, 3 runs (cell with vacuum): from 21 s (45 atoms, 16 k-points, bands at 12 k-points) to 1.8 min (81 atoms, 8 k-points, bands at 18 k-points) on 16 vCPUs (AMD EPYC), summing to 2.9 min.", "r²SCAN single point with band energies (9 atoms, 4×4×4 k-mesh, bands at 1 k-point): 5 s on 4 vCPUs (Intel Xeon).", "HSE06 single point (9 atoms, 4×4×4 k-mesh): 8 s on 16 vCPUs (AMD EPYC).", "HSE06 single point, 3 runs (cell with vacuum): from 27 s (27 atoms, 9 k-points) to 65 s (54 atoms, 3 k-points) on 16 vCPUs (AMD EPYC), summing to 2.1 min.", "Together these used 4.6 vCPU-hours.", "These runs were for 3 cuts of its faces together."]}}